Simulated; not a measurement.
{"formula": "BiInTe3", "space_group": "P2_1/m", "property": "spin–orbit splittings at the band edges", "method": {"name": "r²SCAN with spin–orbit coupling", "program": "dft", "known_error": "In our tests on 11 semiconductors with no atom heavier than tellurium, r²SCAN's split-off energies were typically 5% under the measured ones (in Carrier and Wei, arXiv:cond-mat/0403409), while its gaps are usually too narrow, and its spin splittings have had only one test against measurement (Sakano et al., arXiv:1205.3005)."}, "notes": ["The bands, and so the gap, were made self-consistent with spin–orbit coupling, with no atom moved.", "The crystal has an inversion, which with time reversal keeps every level twofold, so no band's spins are split.", "Coordinates of k are in the reciprocal axes of the conventional cell.", "The remaining notes are on the crystal's structure and ground state.", "The ground state's two gaps alone don't show whether spin–orbit coupling has inverted the bands.", "Without spin–orbit coupling, the gap in r²SCAN+rVV10 of a compound of Pb, Bi or Po can be far wider than the real one, as it is in PbTe and Bi₂Te₃.", "With spin–orbit coupling a gap in r²SCAN+rVV10 is usually too narrow, unless the bands are inverted, so it needn't be nearer the real one than the gap without."], "caution": "Some of these results are doubtful; see the notes after them.", "structure": {"cell": {"a": 8.136, "b": 4.28, "c": 11.215, "beta": 89.6}, "sites": [["Bi", "2e", 0.2075, 0.25, 0.4351], ["In", "2e", 0.4416, 0.25, 0.8756], ["Te", "2e", 0.0151, 0.25, 0.6734], ["Te", "2e", 0.5078, 0.25, 0.6381], ["Te", "2e", 0.7371, 0.25, 0.0193]], "relaxed_in": "r²SCAN+rVV10", "starting_structure": "a calculated one from the Alexandria database"}, "values": {"r²SCAN_gap_without_the_coupling_eV": 0.48, "r²SCAN_gap_with_the_coupling_eV": 0.12, "valence_top_at": "zone-boundary point k = (0.5, 0, 0)", "conduction_bottom_at": "Γ", "valence_spin_splitting_meV": 0, "valence_spin_splitting_coefficient_α_eV_Å": 0, "conduction_spin_splitting_meV": 0, "conduction_spin_splitting_coefficient_α_eV_Å": 0}, "ground_state": {"method": "r²SCAN+rVV10", "program": "dft", "energy_above_hull_meV_per_atom": 109, "magnetic_order": "none"}, "notes_on_the_results": {"notes": ["In so narrow a gap the coupling may have inverted the bands, which this calculation doesn't check.", "Without the coupling, neither edge is a threefold level that lies clear of the other bands, so no split-off energy is given.", "The remaining notes are on the crystal's structure and ground state.", "Started from a learned potential's guess instead, DFT relaxes the crystal into another form, with space group P2_1/m and 39.40 Å³ per atom, which is 39 meV per atom lower.", "Another structure of this formula, one built by analogy in space group P2_1/m too but with its atoms arranged differently, lies 77 meV per atom below the crystal."]}, "run_times": {"this_property": ["r²SCAN single point, 2 runs (10 atoms): 11 s (24 k-points) and 30 s (120 k-points) on 4 vCPUs.", "r²SCAN single point with band energies, 3 runs (10 atoms, 60 k-points): from 8 s (bands at 20 k-points) to 39 s (bands at 125 k-points) on 4 vCPUs, summing to 55 s.", "r²SCAN+SOC single point with band energies (10 atoms, 40 k-points, with a search for the band edges over many further k-points): 21 s on 16 vCPUs (AMD EPYC).", "Together these used 12 vCPU-minutes."]}}